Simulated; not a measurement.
{"formula": "Sc4Co2Pt", "space_group": "R-3m", "property": "plasma frequency and Fermi velocity", "method": {"name": "r²SCAN", "program": "The DFT code and BoltzTraP2 26.3.1", "known_error": "In our tests on 28 metals, its plasma frequencies missed the measured ones by 13% in the median and were mostly too high, most of all in the magnets Fe and FeSn, at 1.7 and 2.6 times the measured."}, "notes": ["BoltzTraP2 interpolated the bands from 241 irreducible k-points. The sums over the Fermi surface are at 300 K, without spin–orbit coupling, averaged over magnetic domains. The plasma frequency is Drude's, unscreened. All electrons are taken to have one mean free path λ, which isn't calculated. Correlations that make electrons heavier are left out.", "These are the figures of the magnetic order that is given, and can change much with that order.", "The remaining notes are on the crystal's structure and ground state.", "r²SCAN puts the magnetic metals Cr, Fe and Co too low in energy beside many of their compounds, so one that has been made can seem unstable, most of all where that element is among its competing phases.", "r²SCAN can give a metal moments that are too large, or that the real one lacks, and can choose the wrong order."], "structure": {"cell": {"a": 4.466, "c": 21.654}, "sites": [["Sc", "6c", 0, 0, 0.129], ["Sc", "6c", 0, 0, 0.381], ["Co", "6c", 0, 0, 0.2536], ["Pt", "3a", 0, 0, 0]], "relaxed_in": "r²SCAN", "starting_structure": "a calculated one from the Alexandria database"}, "values": {"plasma_frequency_eV": 3.2, "rms_fermi_velocity_1e5_m_per_s": 3.49, "resistivity_times_mean_free_path_1e-16_ohm_m2": 17.8, "lowest_plasma_frequency_eV": 3.13, "highest_plasma_frequency_eV": 3.32, "resistivity_times_mean_free_path_along_best_axis_1e-16_ohm_m2": 16.5, "resistivity_times_mean_free_path_along_worst_axis_1e-16_ohm_m2": 18.5}, "ground_state": {"method": "r²SCAN", "program": "dft", "energy_above_hull_meV_per_atom": 133, "magnetic_order": "antiferromagnetic"}, "notes_on_the_results": {"notes": ["The plasma frequency is 3.13 eV in the ab plane and 3.32 along c, with a root mean square of 3.20. On their own k-mesh, these sums have 0.57 states per eV and atom at the Fermi level.", "The resistivity times λ is 18.5 × 10⁻¹⁶ Ω m² in the ab plane and 16.5 along c, with a harmonic mean of 17.8."]}, "run_times": {"this_property": ["r²SCAN single point with band energies, 3 runs (14 atoms, 336 k-points, spin-polarised): from 38 s (bands at 91 k-points) to 70 s (bands at 320 k-points) on 16 vCPUs (AMD EPYC), summing to 2.5 min.", "BoltzTraP2, band interpolation and Boltzmann transport, 2 runs (14 atoms, 12 bands): 3 s (91 irreducible k-points) and 4 s (241 irreducible k-points) on 4 vCPUs (AMD EPYC).", "Together these used 40 vCPU-minutes."]}}